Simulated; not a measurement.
{"formula": "Sc4CoGa", "space_group": "C2/c", "property": "relaxed structure and formation energy", "method": {"name": "r²SCAN", "program": "dft", "known_error": "On magnetic metals in our tests, it missed measured formation enthalpies by 0.08 eV per atom and volumes by 2% on average. Its competing phases and elements may have used any of our builds. Put on one zero, their energies agreed within 0.13 meV per atom in nine of ten, but about one magnetic run in fifty ended in another state."}, "notes": ["A learned potential took the relaxation's first steps, and DFT finished it. No distortion of lower symmetry was looked for, except any that an order of spins or orbitals brings, so the crystal may be unstable against one.", "The hull is built from a list of measured and predicted phases of these elements, in the same method. Most of those were relaxed by a learned potential and then loosely by DFT, which in a few left the potential's cell as it was.", "In our tests the cohesive energies of 22 transition metals missed by 0.4 eV per atom on average, and a compound carries its elements' errors in proportion.", "The states at the Fermi level are averaged over about 0.1 eV.", "A label such as Sc1 counts that element's sites, in the structure's order.", "The formation energy is relative to hcp Sc (ferromagnetic in r²SCAN, unlike the real metal; the moments lower that metal by about 40 meV per Sc atom), ferromagnetic fcc Co (lower in r²SCAN than its usual form) and α-Ga.", "Our list of phases has no other structure of this formula, so none was compared.", "r²SCAN puts the magnetic metals Cr, Fe and Co too low in energy beside many of their compounds, so one that has been made can seem unstable, most of all where that element is among its competing phases. In our tests, the formation energies of CoSb, Co₂P, Zr₂Co, HfCo₂, FeGe, FeSi and Cr₃Si lay about 0.1 to 0.2 eV per atom above measured ones, but those of Pt's alloys with Cr or Fe (CrPt₃, FePt, FePt₃ and Fe₃Pt) lay about as far below."], "caution": "Some of these results are doubtful; see the notes after them.", "values": {"formation_energy_eV_per_atom": -0.316, "energy_above_hull_meV_per_atom": 82, "cohesive_energy_eV_per_atom": 4.26, "band_gap_eV": 0.0, "states_at_fermi_level_per_eV_per_atom": 0.77, "unenhanced_sommerfeld_coefficient_mJ_per_K2_per_mol_of_atoms": 1.82, "density_g_per_cm3": 4.18, "volume_Å3_per_atom": 20.44, "magnetic_order": "antiferromagnetic", "kind_of_order_is_decided_in_this_method": true, "net_moment_μB_per_formula_unit": 0.0, "dimensions_of_bonding": 3, "is_polar": false, "nearest_neighbours_Å": {"Sc–Co": 2.55, "Sc–Ga": 2.88}, "neighbours": {"Sc1": "2 Co at 2.55 and 2.57 Å (66° apart), 2 Ga at 2.88 and 3.00 Å and 8 Sc at 3.09 to 3.53 Å", "Sc2": "2 Co at 2.66 and 2.78 Å, 3 Ga (1 at 2.89, 1 at 2.99 and 1 at 3.52 Å) and 8 Sc at 3.17 to 3.53 Å", "Co": "8 Sc at 2.55 to 2.78 Å and 2 Co at 2.77 Å", "Ga": "10 Sc (8 at 2.88 to 3.00 and 2 at 3.52 Å)"}, "lowest_mixture_of_other_formulas": [{"formula": "Sc8CoGa3", "space_group": "P6_3mc", "share_of_atoms": 0.667, "formation_energy_eV_per_atom": -0.498, "structure_is_by_analogy": true}, {"formula": "ScCo", "space_group": "Pm-3m", "share_of_atoms": 0.222, "formation_energy_eV_per_atom": -0.295, "structure_is_from": "the Materials Project"}, {"formula": "Sc", "share_of_atoms": 0.111}], "energy_above_that_mixture_meV_per_atom": 82}, "structure": {"cell": {"a": 7.876, "b": 11.775, "c": 5.544, "beta": 107.44}, "sites": [["Sc", "8f", 0.1075, 0.1695, 0.0454], ["Sc", "8f", 0.2119, 0.4242, 0.3958], ["Co", "4e", 0, 0.0014, 0.25], ["Ga", "4e", 0, 0.6268, 0.25]], "relaxed_in": "r²SCAN", "before_relaxation": {"source": "a calculated one from the Alexandria database", "space_group": "C2/c", "cell": {"a": 7.968, "b": 11.763, "c": 5.498, "beta": 107.3}, "sites": [["Sc", "8f", 0.1089, 0.168, 0.0464], ["Sc", "8f", 0.2102, 0.4229, 0.3915], ["Co", "4e", 0, 0.0009, 0.25], ["Ga", "4e", 0, 0.6263, 0.25]]}}, "notes_on_the_results": {"notes": ["DFT often gives a metal weak moments that the real one lacks, so this one's may not be real."]}, "run_times": {"relaxation_and_ground_state": ["The learned potential PET-OMat, first guess at the structure, which DFT may not use (12 atoms): 12 s on 4 vCPUs (AMD EPYC).", "r²SCAN single point, 2 runs (12 atoms): 27 s (135 k-points, light settings) and 80 s (36 k-points, spin-polarised) on 4 vCPUs (Intel Xeon).", "r²SCAN single point, 21 runs (spin-polarised): from 28 s (12 atoms, 150 k-points, light settings) to 4.9 min (24 atoms, 288 k-points) on 16 vCPUs, summing to 42 min.", "r²SCAN relaxation, 6 runs: from 25 s (12 atoms, 160 k-points, 6 steps) to 6.0 min (24 atoms, 80 k-points, spin-polarised, 10 steps) on 16 vCPUs, summing to 19 min.", "r²SCAN single point with band energies (24 atoms, 288 k-points, bands at 162 k-points, spin-polarised): 3.7 min on 16 vCPUs (Intel Xeon).", "Together these used 17 vCPU-hours."]}}